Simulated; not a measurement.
{"formula": "CsPdSe", "space_group": "C2/m", "property": "electric field gradients and quadrupole couplings", "method": {"name": "r²SCAN+rVV10", "program": "dft", "known_error": "In our tests on 74 crystals, 83 quadrupole couplings of various elements lay typically 10% from the measured ones, and within 25% four times in five, though small ones can be far off."}, "notes": ["The gradients are for atoms at rest. Vzz is the tensor's principal value of largest size. A coupling is the size of eQVzz/h, for the isotope's tabulated quadrupole moment Q (Stone, IAEA, INDC(NDS)-0833, 2021)."], "caution": "Some of these results are doubtful; see the notes after them.", "structure": {"cell": {"a": 13.337, "b": 4.438, "c": 6.603, "beta": 106.77}, "sites": [["Cs", "4i", 0.1002, 0, 0.3025], ["Pd", "4i", 0.205, 0, 0.8916], ["Se", "4i", 0.3666, 0, 0.2168]], "relaxed_in": "r²SCAN+rVV10", "starting_structure": "a calculated one from the Alexandria database"}, "values": {"sites": {"Cs": {"Vzz_1e21_V_per_m2": -4.51, "asymmetry": 0.4, "Vzz_axis": "at 26° to its shortest bond (to Pd)", "isotope": "133Cs", "quadrupole_coupling_size_MHz": 0.374, "highest_NQR_line_MHz": 0.079}, "Pd": {"Vzz_1e21_V_per_m2": null}, "Se": {"Vzz_1e21_V_per_m2": -26.6, "asymmetry": 0.11}}}, "ground_state": {"method": "r²SCAN+rVV10", "program": "dft", "energy_above_hull_meV_per_atom": 56, "magnetic_order": "none"}, "notes_on_the_results": {"notes": ["In 10²¹ V/m², Vzz comes out as +5.27 (asymmetry 0.72) at Pd. That isn't given as a value, since it's what is left of large parts that cancel, on which our codes have disagreed.", "At Se, a coarser mesh of k-points may change the gradient by up to a quarter, or by 0.04 × 10²¹ V/m² where it is small.", "The remaining notes are on the crystal's structure and ground state.", "The crystal's relaxation began in space group P-1 with 6 atoms in the primitive cell, and ended within 0.03 Å of the higher symmetry of space group C2/m."]}, "run_times": {"this_property": ["r²SCAN+rVV10 single point with electric field gradients, 2 runs (6 atoms): 33 s (1,024 k-points) and 67 s (2,310 k-points) on 16 vCPUs (Intel Xeon)."]}}